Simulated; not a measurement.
{"formula": "NiCr5S8", "space_group": "P2/m", "property": "phonon spectrum", "method": {"name": "harmonic phonons by finite displacements in r²SCAN", "program": "The DFT code for the forces and phonopy 4.13 for the interpolation, with our own scripts for the force constants and sums", "known_error": "In our tests on crystals that r²SCAN makes magnetic metals, the highest optical frequency at Γ, without any longitudinal shift, was typically 4% from the measured one and at worst 19% (12 crystals), but it gave a stable ferromagnet (hcp Co) a large imaginary mode in two programs."}, "notes": ["The force constants are from frozen waves at 8 distinct wavevectors, on a superlattice that is at least 6 Å across.", "The electrons are smeared by 0.15 eV, which weakens any anomaly that comes from the Fermi surface.", "On a superlattice under 10 Å across the displacements may be off by 5% or more, since it has few of the long waves on which they rest.", "The sums over the modes are given whether or not the crystal survives to each temperature, and leave out anharmonicity, thermal expansion, the electrons' part and the spins' part.", "The forces are those of its calculated ferrimagnetic order at 0 K.", "The k-points can move a metal's low modes far: in our tests a denser mesh raised one by half in one metal, and made a large imaginary one real in another.", "An instability that the Fermi surface causes between the calculated wavevectors could be missed, as could a weak one to a uniform strain.", "The Debye temperature is that of a Debye spectrum with the same mean frequency, and can lie far from the usual one, which rests on the sound waves.", "The dispersion's lines are in the reciprocal axes of the conventional cell, and run from Γ up to the wave that doubles the primitive cell. A point with * is interpolated, which is least sure for the lowest branches, and can make a real mode imaginary. On a superlattice under 10 Å across, a low mode with * can be off by half or more, as one was in our test of HfVGe.", "Wavevectors q are in the reciprocal axes of the conventional cell.", "The remaining notes are on the crystal's structure and ground state.", "Without a U, r²SCAN can turn an insulating sulfide or selenide with moments into a metal, as r²SCAN did GaV₄S₈ in our tests, though most such metals had no gap in HSE06 either.", "r²SCAN can give a metal moments that are too large, or that the real one lacks, and can choose the wrong order.", "r²SCAN's large moments on Cr made several metals' volumes over 5% too large in our tests."], "caution": "The crystal's structure or ground state is in some doubt; see the notes after the results.", "structure": {"cell": {"a": 6.036, "b": 3.454, "c": 11.192, "beta": 91.24}, "sites": [["Ni", "1a", 0, 0, 0], ["Cr", "1h", 0.5, 0.5, 0.5], ["Cr", "2m", 0.0144, 0, 0.7429], ["Cr", "2n", 0.4855, 0.5, 0.77], ["S", "2m", 0.3227, 0, 0.8782], ["S", "2m", 0.3449, 0, 0.3659], ["S", "2n", 0.1565, 0.5, 0.1309], ["S", "2n", 0.1769, 0.5, 0.6296]], "relaxed_in": "r²SCAN", "starting_structure": "a calculated one from the Materials Project"}, "values": {"has_imaginary_modes": false, "highest_frequency_cm-1": 375, "optical_frequencies_at_gamma_cm-1": [73, 84, 107, 109, 135, 140, 159, 166, 167, 170, 173, 193, 207, 213, 225, 227, 227, 237, 238, 246, 265, 270, 272, 282, 288, 308, 310, 311, 318, 319, 322, 328, 331, 332, 332, 344, 349, 363, 368], "frequencies_at_zone_boundary_cm-1": {"q = (0, 0, 1/2)": [46, 47, 50, 51, 82, 83, 116, 124, 136, 155, 168, 168, 169, 184, 185, 207, 213, 222, 224, 229, 231, 243, 258, 265, 270, 272, 278, 288, 306, 312, 313, 317, 319, 322, 325, 330, 332, 332, 347, 348, 357, 372], "q = (1/2, 0, 1/2)": [73, 77, 87, 105, 106, 125, 126, 133, 136, 136, 153, 154, 161, 167, 170, 175, 195, 236, 237, 238, 238, 242, 258, 272, 275, 276, 280, 285, 293, 303, 310, 314, 318, 323, 325, 329, 329, 334, 344, 349, 371, 371], "q = (1/2, 0, 0)": [81, 91, 97, 98, 104, 106, 122, 124, 143, 144, 148, 152, 155, 167, 172, 187, 191, 234, 237, 238, 241, 243, 254, 270, 272, 278, 278, 287, 294, 302, 312, 313, 316, 319, 325, 329, 332, 333, 345, 348, 366, 375], "q = (1/2, 1/2, 1/2)": [116, 138, 142, 143, 152, 155, 162, 166, 168, 174, 181, 186, 191, 201, 217, 227, 229, 230, 230, 241, 243, 246, 257, 260, 267, 269, 300, 302, 304, 305, 316, 316, 318, 319, 324, 328, 332, 336, 337, 339, 342, 344], "q = (1/2, 1/2, 0)": [117, 137, 142, 147, 152, 155, 159, 164, 167, 172, 178, 191, 192, 209, 213, 225, 227, 231, 231, 236, 245, 247, 256, 258, 268, 272, 298, 298, 305, 308, 312, 316, 317, 320, 325, 329, 331, 333, 336, 339, 343, 347], "q = (0, 1/2, 1/2)": [122, 134, 139, 151, 151, 152, 156, 163, 188, 188, 192, 193, 193, 200, 201, 207, 224, 231, 232, 246, 256, 260, 272, 275, 276, 281, 284, 294, 303, 304, 305, 308, 318, 318, 321, 327, 332, 332, 335, 336, 343, 346], "q = (0, 1/2, 0)": [123, 134, 140, 146, 146, 156, 159, 163, 184, 185, 192, 196, 196, 203, 204, 210, 216, 227, 234, 247, 253, 263, 272, 275, 278, 278, 286, 299, 299, 305, 306, 309, 315, 317, 323, 326, 328, 333, 335, 336, 343, 346]}, "dispersion_cm-1": {"(ζ, 0, 0)": {"ζ = 0": [0, 0, 0, 73, 84, 107, 109, 135, 140, 159, 166, 167, 170, 173, 193, 207, 213, 225, 227, 227, 237, 238, 246, 265, 270, 272, 282, 288, 308, 310, 311, 318, 319, 322, 328, 331, 332, 332, 344, 349, 363, 368], "ζ = 1/4*": [49, 49, 81, 85, 103, 109, 112, 130, 138, 142, 157, 159, 160, 175, 189, 193, 205, 231, 231, 236, 239, 242, 253, 263, 272, 272, 281, 285, 305, 307, 312, 313, 317, 317, 328, 330, 333, 335, 344, 349, 363, 371], "ζ = 1/2": [81, 91, 97, 98, 104, 106, 122, 124, 143, 144, 148, 152, 155, 167, 172, 187, 191, 234, 237, 238, 241, 243, 254, 270, 272, 278, 278, 287, 294, 302, 312, 313, 316, 319, 325, 329, 332, 333, 345, 348, 366, 375]}, "(0, ζ, 0)": {"ζ = 0": [0, 0, 0, 73, 84, 107, 109, 135, 140, 159, 166, 167, 170, 173, 193, 207, 213, 225, 227, 227, 237, 238, 246, 265, 270, 272, 282, 288, 308, 310, 311, 318, 319, 322, 328, 331, 332, 332, 344, 349, 363, 368], "ζ = 1/4*": [78, 89, 111, 121, 127, 137, 139, 155, 168, 170, 172, 185, 187, 200, 202, 209, 217, 218, 232, 236, 250, 251, 260, 261, 272, 276, 283, 290, 303, 303, 305, 315, 319, 328, 328, 329, 332, 335, 338, 339, 345, 354], "ζ = 1/2": [123, 134, 140, 146, 146, 156, 159, 163, 184, 185, 192, 196, 196, 203, 204, 210, 216, 227, 234, 247, 253, 263, 272, 275, 278, 278, 286, 299, 299, 305, 306, 309, 315, 317, 323, 326, 328, 333, 335, 336, 343, 346]}, "(0, 0, ζ)": {"ζ = 0": [0, 0, 0, 73, 84, 107, 109, 135, 140, 159, 166, 167, 170, 173, 193, 207, 213, 225, 227, 227, 237, 238, 246, 265, 270, 272, 282, 288, 308, 310, 311, 318, 319, 322, 328, 331, 332, 332, 344, 349, 363, 368], "ζ = 1/4*": [24, 26, 42, 65, 72, 112, 116, 119, 138, 158, 167, 167, 170, 177, 191, 207, 213, 222, 226, 228, 233, 241, 252, 264, 270, 272, 280, 288, 307, 311, 312, 318, 319, 322, 326, 331, 332, 332, 345, 349, 359, 370], "ζ = 1/2": [46, 47, 50, 51, 82, 83, 116, 124, 136, 155, 168, 168, 169, 184, 185, 207, 213, 222, 224, 229, 231, 243, 258, 265, 270, 272, 278, 288, 306, 312, 313, 317, 319, 322, 325, 330, 332, 332, 347, 348, 357, 372]}}, "density_of_states": {"bin_width_cm-1": 20, "percent_of_modes": [0, 0, 0, 1, 2, 4, 6, 7, 7, 7, 5, 8, 7, 8, 5, 12, 15, 5, 1]}, "mean_frequency_cm-1": 239, "mean_frequency_by_element_cm-1": {"Ni": 139, "Cr": 221, "S": 263}, "debye_temperature_of_the_mean_frequency_K": 459, "widest_gap_cm-1": 0, "zero_point_energy_meV_per_atom": 44.5, "vibrational_free_energy_meV_per_atom": {"50 K": 44, "100 K": 43, "200 K": 31, "298 K": 10, "600 K": -95, "1000 K": -293}, "vibrational_entropy_J_per_K_mol_atoms": {"50 K": 1.1, "100 K": 5.6, "200 K": 16.3, "298 K": 24.6, "600 K": 41.0, "1000 K": 53.5}, "isochoric_heat_capacity_J_per_K_mol_atoms": {"50 K": 3.0, "100 K": 10.8, "200 K": 19.4, "298 K": 22.1, "600 K": 24.2, "1000 K": 24.7}, "isochoric_specific_heat_at_298_K_J_per_g_K": 0.539, "mean_on_site_force_constant_N_per_m": {"Ni": 73, "Cr": 169, "S": 140}, "rms_displacement_along_one_axis_at_298_K_Å": {"Ni": 0.093, "Cr": 0.073, "S": 0.076}, "rms_displacement_along_one_axis_at_0_K_Å": {"Ni": 0.048, "Cr": 0.042, "S": 0.048}, "rms_displacement_by_axis_at_298_K_Å": {"Ni": {"a": 0.1, "b": 0.094, "c": 0.084}, "Cr": {"a": 0.073, "b": 0.073, "c": 0.074}, "S": {"a": 0.075, "b": 0.074, "c": 0.08}}}, "ground_state": {"method": "r²SCAN", "program": "dft", "energy_above_hull_meV_per_atom": 13, "magnetic_order": "ferrimagnetic", "kind_of_order_is_decided_in_this_method": false}, "notes_on_the_results": {"notes": ["The zone's boundary is listed only where a wave doubles the cell. The softest mode there has 42% of its kinetic energy on Cr, 40% on S and 19% on Ni, and moves the atoms mostly along b. Ni moves furthest.", "The spectrum has no gap wider than 6 cm⁻¹.", "The remaining notes are on the crystal's structure and ground state.", "The magnetic order is undecided, since the lowest states are too close to rank with confidence."]}, "run_times": {"this_property": ["r²SCAN single point, 123 runs (spin-polarised): from 25 s (14 atoms, 192 k-points) to 2.6 min (28 atoms, 96 k-points) on 16 vCPUs, summing to 3.3 h.", "phonopy, phonon spectrum and thermal properties from given force constants (14 atoms): 2 s on 4 vCPUs (AMD EPYC).", "phonopy, phonon density of states from given force constants (14 atoms): 2 s on 4 vCPUs (AMD EPYC).", "phonopy, phonon dispersion from given force constants (14 atoms): 1 s on 4 vCPUs (AMD EPYC).", "Together these used 53 vCPU-hours."]}}